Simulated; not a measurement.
{"formula": "Gd3Ga5O12", "space_group": "Ia-3d", "property": "the elastic constants, and the bulk, shear and Young's moduli", "method": {"name": "small strains, starting from the crystal as relaxed in vdW-DF3-opt2", "program": "VASP 6.6.1", "run_in": "vdW-DF3-opt2", "as_run": ["VASP strained the relaxed crystal, in vdW-DF3-opt2."], "in_general": "The cell is strained slightly along each independent direction, its atoms are relaxed, and the elastic constants are read from the stresses, in the ground state's own method and magnetic order. The moduli are Hill's means for a dense polycrystal at 0 K. They say how a perfect crystal gives at first, and nothing of when it yields or breaks. Our DFT code, VASP or ABINIT gives the forces and stresses, and our own scripts fit the constants to them. Outside our DFT code they also relax the atoms, and they correct VASP's stress for its cutoff."}, "notes": ["VASP strained the relaxed crystal, in vdW-DF3-opt2."], "values": {"bulk_modulus_in_GPa": 162, "shear_modulus_in_GPa": 80, "Young's_modulus_in_GPa": 205}, "structure": {"cell": {"a": 12.421}, "sites": [["Gd", "24c", 0.125, 0, 0.25], ["Ga", "16a", 0, 0, 0], ["Ga", "24d", 0.375, 0, 0.25], ["O", "96h", 0.0281, 0.0552, 0.6496]], "relaxed_in": "vdW-DF3-opt2", "starting_structure": "a measured one from the Crystallography Open Database"}, "notes_on_the_results": {"notes": ["Elastic constants in GPa (atoms relaxed under strains of about 1%, averaged over magnetic domains): C₁₁ = 263, C₁₂ = 111, C₄₄ = 82.4.", "A polycrystal, by Hill's mean: bulk modulus 162 GPa, shear modulus 79.7 GPa, Young's modulus 205 GPa, Poisson's ratio 0.29."]}, "run_times": {"this_calculation": ["The learned potential PET-OMat, finite-difference Hessian to precondition DFT's relaxation, 5 runs (80 atoms): 21 to 40 s each on 4 vCPUs (Intel Xeon), summing to 2.9 min.", "VASP, vdW-DF3-opt2 relaxation in a fixed cell for the elastic constants, 5 runs (80 atoms, 3×3×3 k-mesh, spin-polarised): from 42 min (2 steps) to 2.2 h (3 steps) on 32 vCPUs (AMD EPYC), summing to 8.3 h.", "Together these used 265 vCPU-hours."]}}